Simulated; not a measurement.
{"material": "amorphous Si₅₈Al₃₃Ti₉ oxide", "nominal_atomic_percent": {"Al": 11.64, "O": 64.73, "Si": 20.46, "Ti": 3.17}, "how_its_cells_were_made": "The learned potential PET-MAD-S 1.6 cooled 6 melts of about 102 atoms (starting temperature 4000 to 4300 K) at 88 to 95 K/ps, with its pressure corrected to DFT's, to 45% of their starting temperature, and then to 300 K in a few ps. VASP, in r²SCAN+rVV10 without spin, then relaxed each glass's atoms and volume at 0 K. Springs kept the hot anions from pairing. So fast a quench leaves more disorder than a real glass has, and the composition may really crystallise or unmix.", "cell": "Number 5 of 6. One cell's values scatter about the glass's.", "atoms_in_the_cell": {"Al": 12, "O": 66, "Si": 21, "Ti": 3}, "structure": {"method": "A learned potential's quench, last relaxed in r²SCAN+rVV10 by our DFT code.", "cubic_cell_side_angstrom": 11.372, "positions_angstrom": {"Al": [[7.66, 2.6, 3.93], [0.1, 10.9, 8.95], [7.41, 5.59, 2.95], [0.94, 8.97, 10.56], [4.85, 4.16, 3.52], [7.24, 2.54, 10.69], [0.67, 2.76, 6.63], [4.48, 1.65, 4.35], [8.84, 6.73, 7.95], [3.29, 9.72, 9.17], [1.68, 3.36, 3.6], [10.93, 8.47, 6.6]], "O": [[7.4, 0.03, 5.22], [4.26, 11.12, 9.57], [1.49, 3.98, 5.39], [7.91, 6.64, 6.5], [1.43, 7.69, 9.48], [5.9, 2.56, 3.58], [9.13, 1.72, 3.63], [5.85, 3.86, 7.92], [6.2, 3.84, 10.49], [8.58, 10.1, 3.19], [0.53, 1.12, 6.12], [3.3, 6.24, 1.02], [6.57, 0.91, 10.18], [3.44, 2.98, 3.67], [10.86, 6.15, 10.49], [0.5, 2.13, 3.55], [7.63, 2.6, 5.7], [3.79, 3.34, 9.52], [8.48, 8.63, 11.16], [3.63, 0.19, 4.07], [10.58, 10.68, 4.76], [8.94, 4.9, 0.54], [8.5, 2.1, 9.31], [10.64, 0.15, 2.27], [10.69, 9.55, 9.99], [5.19, 11.24, 0.8], [3.42, 5.58, 3.69], [10.69, 6.97, 7.66], [8.69, 8.36, 8.55], [9.38, 0.78, 6.7], [7.01, 0.76, 7.62], [1.77, 2.46, 7.96], [1.57, 7.24, 2.82], [7.92, 2.44, 0.85], [4.79, 2.03, 6.05], [10.99, 10.25, 7.32], [1.7, 9.88, 3.26], [3.32, 9.09, 7.58], [3.75, 8.48, 10.4], [2.98, 6.77, 6.27], [5.83, 5.22, 2.59], [4.59, 5.77, 9.54], [10.36, 2.83, 1.62], [6.31, 9.7, 10.36], [3.5, 4.15, 7.12], [8.67, 5.53, 9.22], [8.27, 4.05, 2.89], [9.63, 8.31, 5.51], [4.06, 9.48, 2.45], [1.22, 8.88, 0.82], [3.51, 9.04, 4.98], [7.1, 8.8, 4.95], [6.51, 9.05, 1.51], [6.11, 10.81, 3.29], [1.53, 4.6, 2.37], [1.16, 8.49, 6.07], [10.92, 1.11, 9.24], [6.14, 7.16, 11.24], [8.21, 6.74, 3.85], [4.99, 4.57, 5.33], [10.56, 3.19, 7.55], [8.62, 10.79, 9.43], [10.3, 3.62, 10.14], [10.81, 8.89, 2.75], [1.64, 10.31, 9.58], [1.67, 4.94, 8.78]], "Si": [[4.99, 3.51, 6.6], [10.73, 0.07, 6.14], [1.01, 8.7, 2.39], [3.23, 10.05, 3.75], [6.87, 8.57, 0.02], [7.86, 1.13, 6.26], [9.64, 5.09, 10.42], [2.42, 5.94, 2.36], [8.93, 3.53, 1.44], [5.44, 10.15, 1.99], [9.08, 9.26, 9.78], [10.17, 10.29, 3.24], [7.75, 0.65, 9.0], [5.15, 4.26, 9.38], [5.45, 11.05, 10.59], [2.74, 8.43, 6.26], [7.32, 10.19, 4.18], [2.61, 3.68, 8.47], [8.21, 7.6, 5.23], [10.53, 1.69, 2.8], [10.2, 2.52, 8.96]], "Ti": [[0.51, 6.32, 8.99], [4.32, 6.91, 10.95], [3.04, 5.21, 5.51]]}}, "density": {"method": "The volume that VASP's r²SCAN+rVV10 gave after the learned potential's quench.", "known_error": "It was 4% from the measured density (root mean square) in 45 oxide glasses and dense films.", "g_per_cm3": 2.39}, "thermal_conductivity": {"method": "Calculated by the harmonic theory of Allen and Feldman, in r²SCAN+rVV10 without spin, by our plane-wave PAW DFT code. That relaxed the cell's atoms again at its volume, to 0.003 eV/Å, and found its force constants by perturbation theory, at 500 eV and Γ. They were interpolated to 4×4×4 wavevectors, with the long-ranged forces of the Born charges. A mode's diffusivity sums its couplings to the others by the heat flux, and we gave that sum's delta function a Gaussian's standard deviation of 1.4 meV, which is four spacings of the lower half of the modes. The modes have Bose–Einstein statistics, and the structure is frozen at every temperature. Anharmonicity, the long free paths of sound waves, any electrons' heat and a film's interfaces are left out.", "known_error": "It usually reads low, and it failed its check on films. For about 55 bulk oxide glasses at room temperature, it gave a median 0.8 of the measured value, and 0.65 to 1.1 for eight in ten. About a quarter of those were measured as diffusivities, which we multiplied by our own heat capacities. For 19 oxide and nitride films the median was 0.8 too, but that range was 0.5 to 1.6, and it predicted the changes between one laboratory's films no better than assuming none. In–Zn and In–Ga–Zn oxides read 0.45 to 0.75, and no oxide of Hf or Zr could be checked. Other temperatures are nearly unchecked, and the cold values can be much lower still, as Si₃N₄'s was at 100 K.", "at_300_k_w_per_m_k": 0.861, "along_x_y_and_z_at_300_k_w_per_m_k": [0.821, 0.897, 0.866], "by_temperature_w_per_m_k": {"100 K": 0.427, "150 K": 0.594, "200 K": 0.71, "250 K": 0.796, "300 K": 0.861, "400 K": 0.951, "500 K": 1.01, "600 K": 1.04}}, "dielectric_response": {"method": "Perturbation theory in r²SCAN+rVV10 by our DFT code, on a shifted 2×2×2 mesh, with the ions' part from the harmonic modes at Γ. One soft mode can dominate that part in a cell.", "known_error": "These weren't themselves checked against measurements. In 356 oxide cells both constants were a median 2% above those of a method in VASP, whose static constant erred by about 25% against measured oxides. That one was 1.6 to 1.8 times too high for five of nine films with much La or Zr, and only 0.4 to 0.6 of the four highest measured constants, those of Nb₂O₅, SrTa₂O₆, LaLuO₃ and a bismuth borate.", "electronic_dielectric_constant": 2.38, "static_dielectric_constant": 4.93, "mean_born_charges_e": {"Al": 2.69, "O": -1.67, "Si": 3.21, "Ti": 3.53}}, "run_times": ["r²SCAN+rVV10 relaxation, perturbation theory with a field and Allen–Feldman sums in our DFT code (102 atoms): 521 s on 16 vCPUs (AMD EPYC)."]}